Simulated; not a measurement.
{"formula": "Y3ScZn2", "space_group": "Pmc2_1", "property": "electric field gradients and quadrupole couplings", "method": {"name": "r²SCAN", "program": "dft", "known_error": "In our tests on 74 crystals, 83 quadrupole couplings of various elements lay typically 10% from the measured ones, and within 25% four times in five, though small ones can be far off."}, "notes": ["The gradients are for atoms at rest. Vzz is the tensor's principal value of largest size. A coupling is the size of eQVzz/h, for the isotope's tabulated quadrupole moment Q (Stone, IAEA, INDC(NDS)-0833, 2021). A site's number counts its element's sites in the structure's order."], "caution": "Some of these results are doubtful; see the notes after them.", "structure": {"cell": {"a": 5.01, "b": 8.972, "c": 6.528}, "sites": [["Y", "2a", 0, 0.0548, 0], ["Y", "2a", 0, 0.3395, 0.3344], ["Y", "2b", 0.5, 0.1821, 0.6793], ["Sc", "2b", 0.5, 0.4426, 0.0265], ["Zn", "2a", 0, 0.3457, 0.7937], ["Zn", "2b", 0.5, 0.1556, 0.229]], "relaxed_in": "r²SCAN", "starting_structure": "a calculated one from the Alexandria database"}, "values": {"sites": {"Y1": {"Vzz_1e21_V_per_m2": 0.78, "asymmetry": 0.56}, "Y2": {"Vzz_1e21_V_per_m2": 1.6, "asymmetry": 0.44}, "Y3": {"Vzz_1e21_V_per_m2": 1.52, "asymmetry": 0.11}, "Sc": {"Vzz_1e21_V_per_m2": -0.91, "asymmetry": 0.51, "Vzz_axis": "at 44° to its shortest bond (to Zn)", "isotope": "45Sc", "quadrupole_coupling_size_MHz": 4.85, "highest_NQR_line_MHz": 1.01}, "Zn1": {"Vzz_1e21_V_per_m2": -2.07, "asymmetry": 0.92, "isotope": "67Zn", "quadrupole_coupling_size_MHz": 6.11, "highest_NQR_line_MHz": 1.64}, "Zn2": {"Vzz_1e21_V_per_m2": 2.56, "asymmetry": 0.91, "isotope": "67Zn", "quadrupole_coupling_size_MHz": 7.56, "highest_NQR_line_MHz": 2.03}}}, "ground_state": {"method": "r²SCAN", "program": "dft", "energy_above_hull_meV_per_atom": 14, "magnetic_order": "none"}, "notes_on_the_results": {"notes": ["At Y1, Y2, Y3, Zn1 and Zn2, a coarser mesh of k-points may change the gradient by up to a quarter, or by 0.04 × 10²¹ V/m² where it is small.", "Where the asymmetry is near 1, Vzz's sign and axis say little."]}, "run_times": {"this_property": ["r²SCAN single point with electric field gradients, 2 runs (12 atoms): 17 s (320 k-points) and 28 s (630 k-points) on 16 vCPUs (AMD EPYC)."]}}